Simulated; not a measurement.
{"formula": "RbK2AlSb2", "space_group": "Ibam", "property": "orbital make-up of the electronic states", "method": {"name": "r²SCAN+rVV10, with Löwdin's projections of the states", "program": "our DFT code", "known_error": "In our tests on 61 crystals, our DFT code and VASP agreed within 0.05 eV on a centre and 1 point on a share nine times in ten, but another choice of orbitals often changes a share by 10 to 60% of itself, and typically moves a centre by 0.1 eV, or by 0.3 for an early metal's d and 0.7 for a metal's p."}, "notes": ["Our DFT code projects the states on free atoms' orbitals, made orthogonal by Löwdin's method, and our own script averages over energy, so counts and shares are approximate.", "A shell's centre is the mean energy of the middle 80% of its filled states, over all its element's atoms, and its marks are the means around their 10% and 90% points. Its count includes its share of the bonds, so a formally empty shell has one too.", "Energies are from the valence-band top, and states are counted down to −17 eV. A shell may have gaps between its marks, so its centre is a mean and needn't be a level. Weight in a distant band can pull a mark far out, and the centre too.", "The shares of the highest filled and the lowest empty state are means over any states that are degenerate with them. Those within 0.3 eV can differ, since a flatter band nearby can outweigh that state.", "These states are calculated without spin–orbit coupling, which would split Rb 4p and Sb 5p.", "The remaining notes are on the crystal's structure and ground state.", "Without spin–orbit coupling, a narrow gap in r²SCAN+rVV10 of a compound of Sb, Te, Hg or Tl can be too wide as well as too narrow."], "caution": "Some of these results are doubtful; see the notes after them.", "structure": {"cell": {"a": 8.91, "b": 14.477, "c": 7.158}, "sites": [["Rb", "4a", 0, 0, 0.25], ["K", "8j", 0.1825, 0.3215, 0], ["Al", "4b", 0.5, 0, 0.25], ["Sb", "8j", 0.1775, 0.5938, 0]], "relaxed_in": "r²SCAN+rVV10", "starting_structure": "a calculated one from the Open Quantum Materials Database"}, "values": {"filled_shells": {"Rb 4p": {"electrons_per_atom": 6.0, "centre_eV": -12.41, "lower_mark_eV": -12.8, "upper_mark_eV": -12.2}, "K 3p": {"electrons_per_atom": 6.0, "centre_eV": -14.78, "lower_mark_eV": -14.8, "upper_mark_eV": -14.7}, "Al 3p": {"electrons_per_atom": 2.0, "centre_eV": null, "lower_mark_eV": null, "upper_mark_eV": -1.0}, "Sb 5s": {"electrons_per_atom": 1.6, "centre_eV": -8.27, "lower_mark_eV": -9.4, "upper_mark_eV": -5.0}, "Sb 5p": {"electrons_per_atom": 4.3, "centre_eV": -1.28, "lower_mark_eV": -3.6, "upper_mark_eV": -0.3}}, "shares_within_0.3_eV_of_the_valence_band_top_percent": {"Sb 5p": 91, "Al 3p": 1, "the rest": 7}, "shares_within_0.3_eV_of_the_conduction_band_bottom_percent": {"Sb 5p": 12, "Sb 5s": 8, "Al 3p": 5, "the rest": 75}, "shares_of_the_highest_filled_state_percent": {"Sb 5p": 95, "the rest": 5}, "shares_of_the_lowest_empty_state_percent": {"Sb 5s": 28, "the rest": 72}}, "ground_state": {"method": "r²SCAN+rVV10", "program": "our DFT code", "energy_above_hull_meV_per_atom": 19, "magnetic_order": "none"}, "notes_on_the_results": {"notes": ["Part of Al 3p lies far down, among the s bands, which pull its lower mark down to −8.6 eV, and can pull its centre too, which comes out at −3.60 eV, so neither is given as a value.", "The highest energy at which Rb 4p holds most of the states is −12.01 eV, and the next band begins 2.35 eV above that. The highest energy at which K 3p holds most of the states is −14.66 eV, and the next band begins 1.65 eV above that.", "The rest of the states lies in shells that aren't named, such as most elements' outer s, or in no orbital, as between the atoms. At the conduction-band bottom it is so large that the named shells are a poor description. Most metals' empty p shells aren't projected on, so their neighbours' counts and shares take in part of that weight."]}, "run_times": {"this_property": ["Our DFT code, r²SCAN+rVV10 single point with density of states (12 atoms, 4×4×4 k-mesh, 9×9×9 k-mesh for the density of states): 36 s on 16 vCPUs (Intel Xeon)."]}}